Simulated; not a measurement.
{"formula": "Li2Ag3PuO6", "space_group": "C2/m", "property": "lattice thermal conductivity", "of": {"temperature_K": 300}, "method": {"name": "the phonons' Boltzmann equation with three-phonon, four-phonon and isotope scattering but none by spins, and wave-like tunnelling between branches, on forces from r²SCAN", "program": "The DFT code, phono3py 4.13 and FourPhonon 1.3, with our own scripts for the force constants"}, "notes": ["The crystal is taken as perfectly ordered, and any mixing of its elements on one kind of site, as in a solid solution, would usually lower the conductivity, and greatly if their masses differ widely.", "The conductivity is a mean over directions, for the perfect lattice as it is at 0 K, whether or not that survives to this temperature.", "The force constants were fitted to the forces in 118 randomly displaced supercells, with Born charges found by perturbation theory with PBEsol+U, on the crystal as relaxed in that, with a U of 4 eV on Pu.", "The forces are those of the ferromagnetic state that was calculated, at 0 K. Heat that the spins carry is left out, and so is their scattering of phonons. That scattering would lower the lattice's part, above all where the spins are disordered. In our test at 300 K, MnF₂, MnO and MnTe, and NiO and Fe₂O₃ with a U, came out at 0.7 to 1.4 times their measured conductivities, but Cr₂O₃ at 3.4 times.", "The strongest bonds set the cubic forces' share, which says little of a loosely held atom.", "The carriers' medians are weighted by the heat that each mode carries, and that of the free path needn't be the product of the other two. These medians follow whichever modes still carry the heat, so more scattering can raise them.", "The carriers' speed along a direction is only its part that way, and the figures that name no direction are of the mean.", "Branches are counted from the lowest at each wavevector.", "The phonons' mesh has 810 wavevectors, and a listed mode's share of the heat is that of all its equivalent wavevectors together. The modes nearest Γ also stand for the longer waves that the mesh misses, so their shares, and those of the lowest frequencies, depend on the mesh. The four-phonon rates are sampled at random, so the lifetime and share of a mode that is scattered mostly that way can be far off.", "Tunnelling between branches is in the conductivity, and is left out of the shares of the heat and of the medians.", "An element's sites are numbered in the order in which the structure lists them.", "The heat capacity and the diffusivity too are the vibrations' alone.", "Pu is taken as one isotope, and the defects that radioactive decay leaves in a real crystal, which lower its conductivity, are left out.", "Wavevectors q are in the reciprocal axes of the conventional cell.", "The vibrations are calculated without spin–orbit coupling, which can shift them with such heavy atoms.", "We haven't tested the vibrations of any compound of Np, Pu, Am or Cm against measurement.", "The remaining notes are on the crystal's structure and ground state.", "A partly filled 5f shell has several states in r²SCAN, and a calculation can end in one that is up to 0.1 eV per atom above the lowest, with another gap and another ranking of the magnetic orders.", "r²SCAN puts the filled 5f levels of plutonium too high and the empty ones too low, so the real gap may be much wider than r²SCAN's, as it was by 1.5 to 2 eV in our tests of three dioxides.", "With spin–orbit coupling a gap in r²SCAN is usually too narrow, so it needn't be nearer the real one than the gap without.", "r²SCAN can choose the wrong magnetic order, or give one to a crystal that really has none."], "caution": "Some of these results are doubtful; see the notes after them.", "structure": {"cell": {"a": 5.341, "b": 9.221, "c": 6.505, "beta": 106.01}, "sites": [["Li", "4g", 0, 0.1668, 0], ["Ag", "2c", 0, 0, 0.5], ["Ag", "4h", 0, 0.3363, 0.5], ["Pu", "2b", 0, 0.5, 0], ["O", "4i", 0.1243, 0, 0.8287], ["O", "8j", 0.1011, 0.3399, 0.8287]], "relaxed_in": "r²SCAN", "starting_structure": "a calculated one from the Alexandria database"}, "values": {"conductivity_W_per_m_K": 5.7, "conductivity_by_axis_W_per_m_K": {"a": 2.8, "b": 2.6, "c": 11}, "principal_conductivities_W_per_m_K": [2.6, 2.8, 12], "isotopically_pure_conductivity_W_per_m_K": 5.7, "conductivity_in_100_nm_grains_W_per_m_K": 3.7, "conductivity_by_axis_within_one_100_nm_grain_W_per_m_K": {"a": 2.3, "b": 2.1, "c": 6.5}, "frequency_below_which_heat_is_carried_in_100_nm_grains_cm-1": {"50%": 56, "90%": 158}, "percent_of_heat_by_the_lowest_three_branches_in_100_nm_grains": 63, "lattice_thermal_diffusivity_mm2_per_s": 2.1, "isochoric_heat_capacity_MJ_per_m3_K": 2.65, "heat_carriers": {"median_free_path_nm": 40, "median_speed_km_per_s": 3.3, "median_lifetime_ps": 13, "percent_of_heat_capacity_that_carries_half_the_heat": 0.68}, "heat_carriers_along_the_best_direction": {"median_speed_km_per_s": 3.9, "median_lifetime_ps": 17, "percent_of_heat_capacity_that_carries_half_the_heat": 0.24}, "heat_carriers_along_the_worst_direction": {"median_speed_km_per_s": 1.4, "median_lifetime_ps": 10, "percent_of_heat_capacity_that_carries_half_the_heat": 0.79}, "frequency_below_which_heat_is_carried_cm-1": {"50%": 45, "90%": 134}, "percent_of_heat_by_frequency_cm-1": {"0 to 20": 14, "20 to 40": 29, "40 to 60": 25, "60 to 80": 11, "80 to 100": 3, "100 to 120": 4, "120 to 140": 5, "140 to 160": 2, "160 to 180": 2, "over 180": 4}, "percent_of_heat_by_branch": {"1": 27, "2": 29, "3": 20, "4": 3, "5": 2, "6": 1, "7 to 36": 19}, "modes_that_carry_the_most_heat": [{"branch": 2, "at": "q = (1/9, 0, 0)", "equivalent_wavevectors": 2, "frequency_cm-1": 15, "speed_km_per_s": 5.1, "lifetime_ps": 90, "percent_of_heat": 5.5}, {"branch": 1, "at": "q = (1/9, 1/5, 0)", "equivalent_wavevectors": 4, "frequency_cm-1": 17, "speed_km_per_s": 4.6, "lifetime_ps": 62, "percent_of_heat": 5.4}, {"branch": 3, "at": "q = (0, 1/5, 1/9)", "equivalent_wavevectors": 4, "frequency_cm-1": 40, "speed_km_per_s": 6.0, "lifetime_ps": 25, "percent_of_heat": 3.6}, {"branch": 2, "at": "q = (1/9, 1/5, −1/9)", "equivalent_wavevectors": 4, "frequency_cm-1": 27, "speed_km_per_s": 4.7, "lifetime_ps": 36, "percent_of_heat": 3.1}, {"branch": 3, "at": "q = (0, 0, 1/9)", "equivalent_wavevectors": 2, "frequency_cm-1": 39, "speed_km_per_s": 6.5, "lifetime_ps": 38, "percent_of_heat": 3.0}, {"branch": 1, "at": "q = (1/9, 2/5, −1/9)", "equivalent_wavevectors": 4, "frequency_cm-1": 31, "speed_km_per_s": 4.5, "lifetime_ps": 35, "percent_of_heat": 2.2}, {"branch": 3, "at": "q = (1/9, 1/5, 1/9)", "equivalent_wavevectors": 4, "frequency_cm-1": 54, "speed_km_per_s": 5.8, "lifetime_ps": 13, "percent_of_heat": 1.4}, {"branch": 1, "at": "q = (2/9, 1/5, −1/9)", "equivalent_wavevectors": 4, "frequency_cm-1": 23, "speed_km_per_s": 3.5, "lifetime_ps": 36, "percent_of_heat": 1.3}], "heat_capacity_weighted_anharmonic_linewidth_percent_of_frequency": 4.4, "cubic_forces_at_classical_thermal_displacements_percent_of_harmonic": 17, "four_phonon_percent_of_heat_carrying_phonons_scattering": 20, "tunnelling_percent_of_conductivity": 5}, "ground_state": {"method": "r²SCAN", "program": "dft", "energy_above_hull_meV_per_atom": 0, "magnetic_order": "ferromagnetic", "kind_of_order_is_decided_in_this_method": false}, "notes_on_the_results": {"notes": ["The direction of the lowest principal value lies along b.", "The conductivity would be 41% higher without four-phonon scattering, and unchanged in the relaxation-time approximation. The rise without four-phonon scattering is more than those collisions' share suggests, partly since it rests on modes with little other scattering, which are sampled coarsely.", "Our own correction for the longest sound waves, which phono3py's mesh samples poorly, gives 11% of the conductivity.", "The grains' walls are taken to scatter every phonon. The conductivity in grains includes 0.29 W/(m K) of tunnelling, which was calculated again with the walls' scattering added to the modes' widths. The values by axis within one grain include tunnelling.", "Tunnelling isn't calculated again for the mean values without four-phonon scattering and with one isotope of each element, but is held at 0.29 W/(m K).", "By the fitted force constants, the lowest optical mode at Γ is 76 cm⁻¹, moving the atoms mostly along a, with 54% of its kinetic energy on Ag (40% on Ag2 and 14% on Ag1) and 34% on Pu; and the lowest mode of the waves that double the cell, at q = (0, 0, 1/2), is 25 cm⁻¹, moving the atoms mostly along b, with 69% of its kinetic energy on Pu and 27% on O (17% on O2). Under 40 cm⁻¹ the fit can be off by tens of cm⁻¹, and can hide a weak instability. A mode can be low because its atoms are heavy, so these shares needn't show which atom is held most loosely.", "At 300 K its phonons are strongly damped. Heat then also shifts their frequencies, which is left out, and can change the value by a third or more.", "A separate calculation of its harmonic spectrum, by frozen waves, found no imaginary mode at its own wavevectors.", "The remaining notes are on the crystal's structure and ground state.", "The ground state's moments on plutonium are the spins alone, without the orbital moments that spin–orbit coupling brings. The real moments on plutonium, and their order, may be quite different, or they may vanish.", "The magnetic order is undecided, since the lowest states are too close to rank with confidence.", "The gap depends on the order: in r²SCAN and on the same k-points, another state, with opposed spins and no net moment, has a gap that is 0.11 eV wider."], "on_the_method": {"known_error": "In our test of r²SCAN near 300 K on 7 crystals with such strongly damped phonons, it was typically a factor of 1.4 from the measured value, and mostly too low. None of those was a metal or a magnet, or held hydrogen."}}, "run_times": {"this_property": ["Drawing of randomly displaced supercells: 2 s on 4 vCPUs (AMD EPYC).", "r²SCAN single point, 122 runs (spin-polarised): from 18 s (36 atoms, 9 k-points) to 4.5 min (60 atoms, 18 k-points) on 16 vCPUs, summing to 3.2 h.", "PBEsol+U single point, 5 runs (12 atoms, spin-polarised): from 14 s (36 k-points, light settings) to 97 s (240 k-points) on 4 vCPUs (Intel Xeon), summing to 2.8 min.", "PBEsol+U single point (12 atoms, 288 k-points, spin-polarised): 8 s on 16 vCPUs (AMD EPYC).", "PBEsol+U search for the lowest filling of the orbitals, 2 runs (12 atoms, 18 k-points, spin-polarised, light settings): 9 to 91 s each on 4 vCPUs (Intel Xeon).", "PBEsol+U relaxation (12 atoms, 135 k-points, spin-polarised, 5 steps): 80 s on 16 vCPUs (Intel Xeon).", "PBEsol+U single point with band energies, 2 runs (12 atoms, 240 k-points, spin-polarised): 8 s (bands at 25 k-points) and 38 s (bands at 244 k-points) on 16 vCPUs.", "PBEsol+U DFPT permittivity and Born charges with their ground state (12 atoms, 240 k-points, 288-point k-mesh for the field's response in a reduced basis, 576-point k-mesh for the sum of the electric susceptibility, spin-polarised): 2.8 min on 16 vCPUs (AMD EPYC).", "phono3py and FourPhonon, phonon Boltzmann transport with three-phonon scattering and randomly sampled four-phonon processes, after a fit of force constants to given forces (12 atoms, 810 three-phonon q-points): 6.9 min on 16 vCPUs (AMD EPYC).", "Together these used 55 vCPU-hours."]}}